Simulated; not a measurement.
{"material": "amorphous Hf₀.₇Ga₀.₃O₁.₁₃N₀.₄₈ on GaN", "family": "amorphous insulators on GaN and silicon carbide", "design": {"channel": "GaN", "host": "Hf", "guest": "Ga", "share": 0.3, "nitrogen": 0.3}, "what": "band alignment of amorphous Hf₀.₇Ga₀.₃O₁.₁₃N₀.₄₈ on GaN(0001)", "method": "The line-up is the mean of 10 stacks in r²SCAN, and the insulator's edges are the median of 6 vibrating cells in dielectric-dependent PBE0. All were quenched with the learned potential PET-MAD. The channel's edges are HSE06's, with spin–orbit coupling. The code is our DFT code, but for the channel's lattice and spin–orbit shift and the permittivity, which are VASP's. The interfaces are abrupt, with no interlayer. A stack has a gap if r²SCAN gives it over 0.3 eV at its one k-point. The others are averaged in, and the barriers are unsound if they are the majority. The optical permittivity is from r²SCAN in VASP.", "check_against_measurements": {"summary": "Barriers for holes were compared with 18 photoemission values from three groups, mostly of simple oxides on GaN. A change of insulator within one group's values was 0.63 eV off, against 1.03 eV for predicting no change, but among the metal oxides alone it was hardly better than predicting no change. Barriers for electrons failed the same check (1.6 eV off, no better than no change), and oxynitrides, the interface's own dipole and the other properties are unchecked.", "properties": {"barrier for holes": {"bar": "missed, with an error in a change of 0.63 eV, where 0.5 was allowed and predicting no change gives 1.03", "least_change_taken_as_resolved": "0.65 eV"}}, "failed": {"barrier for electrons": "an error in a change of 1.63 eV, against a bar of 0.50 and 1.60 for predicting no change"}}, "known_limit": "Against 12 measured cases on GaN and SiC, ten of this method's conduction edges were within about 0.8 eV, as often high as low. MgO's was about 3 eV too low, and that of an oxide of Al and Ti 1.5 eV too high. So a change in the barrier for electrons between insulators was no better than predicting none.", "caveats": ["By our own rule, a cell is partly crystallised if its cations' strongest Bragg peak is over half a perfect crystal's. Glassy ones have 0.15 to 0.4 of it, and some lie between.", "The hybrid's gaps of these glasses can miss those of real films by about 2 eV either way. Silica's is 9.9 eV against a measured 8.9 (Afanas'ev and Stesmans, 2000), and MgO's barriers on GaN are 2.3 eV for holes and 0.1 for electrons, against a measured 1.2 and 2.8 (Supardan and colleagues, 2019)."], "against_photoemission": "This very pair wasn't compared. In the check's HfO₂ on GaN, the barrier for holes is 0.31 eV above the median of 2 series of measurements (whose values span 1.3 eV). Nitrogen moves the valence edge, and this design may miss by another amount.", "percent_of_stacks_with_a_gap": 100.0, "channel_gap_ev": 3.154, "values": {"electron_barrier_ev": 1.214, "hole_barrier_ev": 0.161, "insulator_gap_ev": 4.529, "density_g_cm3": 8.235, "optical_permittivity": 4.578}, "standard_errors_of_sampling": {"electron_barrier_ev": 0.105, "hole_barrier_ev": 0.121, "insulator_gap_ev": 0.061, "density_g_cm3": 0.109, "optical_permittivity": 0.073}, "partly_crystallised_but_counted_with_the_rest": {"stacks": "1 of 10", "cells_of_the_glass": "0 of 6"}, "definitions": "The barrier for holes is the channel's valence edge less the insulator's, and that for electrons is the insulator's conduction edge less the channel's. By our own rule, the glass's valence edge passes over one filled level for every 20 anions, which in oxides usually puts it 0.2 to 0.7 eV under the highest, and with nitrogen can put it further. Its conduction edge passes over up to as many empty levels that are spread over fewer than ten atoms.", "run_times": ["r²SCAN and HSE06 on the channel's crystal in our DFT code (4 atoms): 11 s on 16 vCPUs (Intel Xeon).", "melt, quench and vibrations of the glass with PET-MAD, 6 runs (107 atoms): 1,888 to 2,049 s each on 4 vCPUs (AMD EPYC).", "r²SCAN relaxation of the glass in our DFT code, 6 runs (107 atoms): 468 to 764 s each on 16 vCPUs (Intel Xeon).", "levels of the glass in our DFT code, once with HSE06 and twice with dielectric-dependent PBE0, 6 runs (107 atoms): 777 to 1,648 s each on 16 vCPUs (Intel Xeon).", "melt and quench of the insulator on the channel with PET-MAD, 10 runs (288 atoms): 1,226 to 1,923 s each on 16 vCPUs (AMD EPYC, Intel Xeon).", "r²SCAN relaxation of the stack in our DFT code, 10 runs (378 atoms): 568 to 1,302 s each on 16 vCPUs (Intel Xeon)."]}